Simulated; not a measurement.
{"formula": "Ni3RhCu2", "space_group": "C2/c", "property": "relaxed structure and formation energy", "method": {"name": "r²SCAN", "program": "dft", "known_error": "On magnetic metals in our tests, it missed measured formation enthalpies by 0.08 eV per atom and volumes by 2% on average. Its competing phases and elements may have used any of our builds. Put on one zero, their energies agreed within 0.13 meV per atom in nine of ten, but about one magnetic run in fifty ended in another state."}, "notes": ["A learned potential took the relaxation's first steps, and DFT finished it. No distortion of lower symmetry was looked for, except any that an order of spins or orbitals brings, so the crystal may be unstable against one.", "The hull is built from a list of measured and predicted phases of these elements, in the same method. Most of those were relaxed by a learned potential and then loosely by DFT, which in a few left the potential's cell as it was.", "In our tests the cohesive energies of 22 transition metals missed by 0.4 eV per atom on average, and a compound carries its elements' errors in proportion.", "The states at the Fermi level are averaged over about 0.1 eV.", "A label such as Ni1 counts that element's sites, in the structure's order.", "The formation energy is relative to ferromagnetic fcc Ni, fcc Rh and fcc Cu.", "Our list of phases has no other structure of this formula, so none was compared.", "r²SCAN can give a metal moments that are too large, or that the real one lacks, and can choose the wrong order."], "values": {"formation_energy_eV_per_atom": 0.056, "energy_above_hull_meV_per_atom": 58, "cohesive_energy_eV_per_atom": 4.47, "band_gap_eV": 0.0, "states_at_fermi_level_per_eV_per_atom": 1.0, "unenhanced_sommerfeld_coefficient_mJ_per_K2_per_mol_of_atoms": 2.36, "density_g_per_cm3": 9.81, "volume_Å3_per_atom": 11.46, "magnetic_order": "ferromagnetic", "kind_of_order_is_decided_in_this_method": true, "net_moment_μB_per_formula_unit": 2.36, "dimensions_of_bonding": 3, "is_polar": false, "nearest_neighbours_Å": {"Ni–Cu": 2.47, "Ni–Rh": 2.5}, "neighbours": {"Ni1": "4 Rh (1 at 2.50, 2 at 2.53 and 1 at 2.56 Å), 4 Ni (2 at 2.53 and 2 at 2.54 Å) and 4 Cu (2 at 2.54 and 2 at 2.55 Å) [cuboctahedron]", "Ni2": "6 Cu at 2.47 to 2.56 Å, 4 Ni (1 at 2.49, 1 at 2.54 and 2 at 2.55 Å) and 2 Rh at 2.54 and 2.55 Å [cuboctahedron]", "Rh": "8 Ni at 2.50 to 2.56 Å, 2 Cu at 2.56 Å and 2 Rh at 2.56 Å [cuboctahedron]", "Cu": "8 Ni at 2.47 to 2.56 Å, 3 Cu (1 at 2.48 and 2 at 2.52 Å) and 1 Rh at 2.56 Å [cuboctahedron]"}, "lowest_mixture_of_other_formulas": [{"formula": "Ni4Rh", "space_group": "I4/m", "share_of_atoms": 0.625, "formation_energy_eV_per_atom": -0.002, "structure_is_from": "Alexandria"}, {"formula": "Cu", "share_of_atoms": 0.333}, {"formula": "Rh", "share_of_atoms": 0.042}], "energy_above_that_mixture_meV_per_atom": 58}, "structure": {"cell": {"a": 12.357, "b": 5.058, "c": 4.399, "beta": 90.08}, "sites": [["Ni", "4e", 0, 0.1233, 0.25], ["Ni", "8f", 0.1679, 0.3732, 0.419], ["Rh", "4e", 0, 0.6288, 0.25], ["Cu", "8f", 0.1692, 0.1212, 0.9206]], "relaxed_in": "r²SCAN", "before_relaxation": {"source": "a calculated one from the Alexandria database", "space_group": "C2/c", "cell": {"a": 12.515, "b": 5.103, "c": 4.455, "beta": 90.02}, "sites": [["Ni", "4e", 0, 0.123, 0.25], ["Ni", "8f", 0.168, 0.374, 0.4191], ["Rh", "4e", 0, 0.6279, 0.25], ["Cu", "8f", 0.169, 0.1215, 0.9206]]}}, "run_times": {"relaxation_and_ground_state": ["The learned potential PET-OMat, first guess at the structure, which DFT may not use (12 atoms): 8 s on 4 vCPUs (Intel Xeon).", "r²SCAN single point, 2 runs (12 atoms): 14 s (336 k-points, light settings) and 17 s (75 k-points, spin-polarised) on 4 vCPUs (Intel Xeon).", "r²SCAN single point, 16 runs (spin-polarised): from 9 s (12 atoms, 336 k-points, light settings) to 1.8 min (24 atoms, 320 k-points) on 16 vCPUs, summing to 14 min.", "r²SCAN relaxation, 2 runs (spin-polarised, 5 steps): 50 s (12 atoms, 270 k-points) and 68 s (24 atoms, 140 k-points) on 16 vCPUs (Intel Xeon).", "r²SCAN single point with band energies, 2 runs (12 atoms, 640 k-points, bands at 209 k-points, spin-polarised): 91 to 94 s each on 16 vCPUs (Intel Xeon).", "Together these used 5.0 vCPU-hours."]}}